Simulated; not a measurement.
{"formula": "RbYbHfF7", "space_group": "Cmcm", "property": "relaxed structure and formation energy", "method": {"name": "r²SCAN", "program": "our DFT code", "known_error": "On oxides and halides in our tests, it missed measured formation enthalpies by 0.07 eV per atom and volumes by 1% on average. Its competing phases and elements may have used any of our builds. Put on one zero, their energies agreed within 0.13 meV per atom in nine of ten, but about one magnetic run in fifty ended in another state."}, "notes": ["A learned potential took the relaxation's first steps, and DFT finished it. No distortion of lower symmetry was looked for, except any that an order of spins or orbitals brings, so the crystal may be unstable against one.", "The values with spin–orbit coupling rest on a further run, with no atom moved. All the others leave it out. In our tests on six compounds, our DFT code and VASP differed by 0.01 eV per atom on average in the coupling's effect on the formation energy.", "The hull is built from a list of measured and predicted phases of these elements, in the same method. Most of those were relaxed by a learned potential and then loosely by DFT, which in a few left the potential's cell as it was.", "In our tests the cohesive energies of 22 transition metals missed by 0.4 eV per atom on average, and a compound carries its elements' errors in proportion.", "A label such as F1 counts that element's sites, in the structure's order.", "The formation energy is relative to bcc Rb, fcc Yb, hcp Hf and F₂ molecules.", "Our list of phases has no other structure of this formula, so none was compared.", "r²SCAN binds trivalent Yb too weakly, by about 0.6 eV for each Yb atom beyond its usual error, and divalent YbCl₂ by 0.4, in our tests against measurement."], "caution": "Some of these results are doubtful; see the notes after them.", "structure": {"cell": {"a": 6.958, "b": 11.151, "c": 8.57}, "sites": [["Rb", "4a", 0, 0, 0], ["Yb", "4c", 0, 0.3131, 0.25], ["Hf", "4c", 0, 0.6995, 0.25], ["F", "4c", 0, 0.5166, 0.25], ["F", "8f", 0, 0.2892, 0.5152], ["F", "8g", 0.1734, 0.8536, 0.25], ["F", "8g", 0.2114, 0.1467, 0.25]], "relaxed_in": "r²SCAN", "before_relaxation": {"source": "a guess, made by putting other elements into another crystal's structure, and relaxing or resizing it with learned potentials", "space_group": "Cmcm", "cell": {"a": 6.881, "b": 11.114, "c": 8.517}, "sites": [["Rb", "4a", 0, 0, 0], ["Yb", "4c", 0, 0.3098, 0.25], ["Hf", "4c", 0, 0.6966, 0.25], ["F", "4c", 0, 0.5142, 0.25], ["F", "8f", 0, 0.2904, 0.5152], ["F", "8g", 0.174, 0.8509, 0.25], ["F", "8g", 0.2098, 0.1433, 0.25]]}}, "values": {"formation_energy_eV_per_atom": -3.912, "energy_above_hull_meV_per_atom": 2, "cohesive_energy_eV_per_atom": 5.44, "band_gap_eV": 0.0, "states_at_fermi_level_per_eV_per_atom": 0.1, "unenhanced_sommerfeld_coefficient_mJ_per_K2_per_mol_of_atoms": 0.23, "density_g_per_cm3": 5.69, "volume_Å3_per_atom": 16.62, "magnetic_order": "none", "formation_energy_with_spin_orbit_eV_per_atom": -3.901, "band_gap_with_spin_orbit_eV": 0.0, "states_at_fermi_level_with_spin_orbit_per_eV_per_atom": null, "dimensions_of_bonding": 3, "is_polar": false, "nearest_neighbours_Å": {"Hf–F": 2.02, "Yb–F": 2.27, "Rb–F": 2.95}, "neighbours": {"Rb": "10 F (4 at 2.95, 4 at 3.07 and 2 at 3.23 Å)", "Yb": "7 F at 2.27 to 2.37 Å [YbF₇ pentagonal bipyramid]", "Hf": "7 F at 2.02 to 2.10 Å [HfF₇ pentagonal bipyramid]", "F1": "1 Hf at 2.04 Å and 1 Yb at 2.27 Å", "F2": "1 Hf at 2.02 Å, 1 Yb at 2.29 Å and 1 Rb at 3.23 Å", "F3 and F4": "1 Hf at 2.09 to 2.10 Å, 1 Yb at 2.32 to 2.37 Å and 2 Rb at 2.95 to 3.07 Å"}, "shortest_distances_of_other_pairs_Å": {"Yb–Hf": 3.7, "Rb–Hf": 3.98}, "lowest_mixture_of_other_formulas": [{"formula": "RbHfF5", "space_group": "Cmce", "share_of_atoms": 0.553, "formation_energy_eV_per_atom": -3.859, "structure_is_from": "the Materials Project"}, {"formula": "RbYb4F10", "space_group": "I4/mmm", "share_of_atoms": 0.316, "formation_energy_eV_per_atom": -4.013, "structure_is_by_analogy": true}, {"formula": "YbHfF6", "space_group": "P2_1/c", "share_of_atoms": 0.126, "formation_energy_eV_per_atom": -4.072, "structure_is_by_analogy": true}, {"formula": "Hf", "share_of_atoms": 0.005}], "energy_above_that_mixture_meV_per_atom": 2}, "notes_on_the_results": {"notes": ["The states at the Fermi level are averaged over about 0.1 eV. Its bands overlap so little that this average may be what gives it most of them, so they and the Sommerfeld coefficient are only rough.", "Through its 7 F, Yb shares edges with 2 Hf, and corners with 3 Hf. Through its 7 F, Hf shares edges with 2 Yb, and corners with 3 Yb. That count leaves out Rb.", "The relaxed crystal is itself among the listed phases, one built by analogy with a form of RbCaHfF₇.", "No lower state came from starting with parallel spins.", "Any gap is under 0.05 eV, as the valence and conduction bands touch or nearly do. r²SCAN puts ytterbium's filled 4f states too high, which often closes a gap. In that functional the crystal's electrons nearly fill whole bands, so the real one may well be a semiconductor.", "With spin–orbit coupling it has no gap, as the valence and conduction bands touch.", "No value is given for the states at the Fermi level with spin–orbit coupling, since the states vary too steeply with energy there for an average to describe them."]}, "run_times": {"relaxation_and_ground_state": ["The learned potential PET-MAD, first guess at the structure, which DFT may not use (20 atoms): 10 s on 4 vCPUs (AMD EPYC).", "Our DFT code, r²SCAN single point, 3 runs (20 atoms): from 27 s (36 k-points, spin-polarised) to 53 s (60 k-points, spin-polarised, light settings) on 4 vCPUs (Intel Xeon), summing to 1.9 min.", "Our DFT code, r²SCAN single point (20 atoms, 288 k-points): 31 s on 16 vCPUs (Intel Xeon).", "Our DFT code, r²SCAN relaxation (20 atoms, 144 k-points, 6 steps): 26 s on 16 vCPUs (Intel Xeon).", "Our DFT code, r²SCAN single point (20 atoms, 60 k-points, spin-polarised, light settings): 2.1 min on 4 vCPUs (Intel Xeon).", "Our DFT code, r²SCAN single point with band energies, 3 runs (20 atoms, 144 k-points): from 18 s (bands at 29 k-points) to 93 s (bands at 407 k-points) on 16 vCPUs (Intel Xeon), summing to 2.6 min.", "Our DFT code, r²SCAN single point with density of states (20 atoms, 84 k-points, 672-point k-mesh for the density of states): 56 s on 16 vCPUs (Intel Xeon).", "Our DFT code, r²SCAN+SOC single point with density of states (20 atoms, 84 k-points, 672-point k-mesh for the density of states): 12 min on 16 vCPUs (Intel Xeon).", "Our DFT code, r²SCAN+SOC single point with band energies (20 atoms, 84 k-points, bands at 12 k-points): 51 s on 16 vCPUs (Intel Xeon).", "Together these used 4.8 vCPU-hours."]}}